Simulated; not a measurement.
{"title": "HF adding across the Si–N back bond (to *NH) of (*N)₂(*NH)Si(NH₂), on amorphous Si₃N₄ with 4.3 NH₂ and 4.3 NH per nm², at site 2", "sort": "addition across a back bond", "process": "chemical etching, by neutral molecules or atoms in a vacuum, with no ions, light or solvent", "equation": "(*N)₂(*NH)Si(NH₂) + HF(g) → (*N)₂SiF(NH₂)···*NH₂", "notation": "A star marks an atom that is bound to the rest of the solid, a dot a dangling bond, and (g) one molecule or atom in the gas.", "surface": "amorphous Si₃N₄ with 4.3 NH₂ and 4.3 NH per nm². The values are those of this slab's site 2 alone, and a glass's other sites can differ widely, even with the same formula.", "molecules": ["HF, hydrogen fluoride"], "series": [{"series": "A molecule breaks one of a surface atom's bonds (the proton's relay: none; the surface: amorphous Si₃N₄ with 4.3 NH₂ and 4.3 NH per nm²; the site: 2; the bond: to *NH (a back bond); the atom's end groups: (NH₂); the atom's bonds to the solid: 3)", "what_changes": "the etchant", "here": "HF"}, {"series": "A molecule breaks one of a surface atom's bonds (the etchant: HF; the surface: amorphous Si₃N₄ with 4.3 NH₂ and 4.3 NH per nm²; the site: 2; the bond: to *NH (a back bond); the atom's end groups: (NH₂); the atom's bonds to the solid: 3)", "what_changes": "the proton's relay", "here": "none"}, {"series": "A molecule breaks one of a surface atom's bonds (the etchant: HF; the proton's relay: none; the surface: amorphous Si₃N₄ with 4.3 NH₂ and 4.3 NH per nm²; the site: 2; the atom's end groups: (NH₂); the atom's bonds to the solid: 3; the kind of bond: one to the solid)", "what_changes": "the bond", "here": "to *NH (a back bond)"}, {"series": "A molecule breaks one of a surface atom's bonds (the etchant: HF; the proton's relay: none; the surface: amorphous Si₃N₄ with 4.3 NH₂ and 4.3 NH per nm²; the site: 2; the bond: to *NH (a back bond); the atom's bonds to the solid: 3)", "what_changes": "the atom's end groups", "here": "(NH₂)"}, {"series": "A molecule breaks one of a surface atom's bonds (the etchant: HF; the proton's relay: none; the atom's end groups: (NH₂); the atom's bonds to the solid: 3; the kind of bond: one to the solid)", "what_changes": "the surface and its site, and where an atom has unlike bonds the one that breaks", "here": "amorphous Si₃N₄ with 4.3 NH₂ and 4.3 NH per nm²; site 2; (*N)₂(*NH)Si(NH₂); bond to *NH (a back bond)"}], "method": {"slab": "The slab was cut from a glass that learned NEP potentials quenched from the melt, and that r²SCAN+rVV10 relaxed to zero stress. Its lower part is held, and the cut bonds there are capped with H. The learned PET-MAD-S 1.6 annealed both the glass and the slab's top, and r²SCAN+rVV10 then chose among several forms. For this record DFT relaxed all but the 39 held atoms of the slab's 105 (Si₃₁N₄₆H₂₈), in a periodic cell of 10.73 by 10.87 Å at 87° (1.16 nm²) that is 22.5 Å high. The cell's sides and the held atoms' places were set beforehand, with our DFT code, another plane-wave PAW code.", "dft": "Plane-wave PAW DFT in VASP 6.6.1, with a cutoff of 500 eV, the Γ point alone, Gaussian smearing of 0.01 eV and a dipole correction. Each gas is one molecule in a box, at the same cutoff. The PAW datasets are VASP's F_GW_new, H_GW, N_GW_new and Si, whose projectors are applied in real space on slabs. Structures were converged on r²SCAN+rVV10's own forces, to 0.03 eV/Å unless a doubt says otherwise, by our optimiser, in which a learned potential only chooses the next point. Each energy is then a single point from a fresh start, with its total moment held at a whole number. Where a closed shell on a slab had orbitals that polarise easily, or a narrow gap, a start with opposed moments was tried too, and a triplet if that won, if the gap was narrow or, in r²SCAN+rVV10, if one atom had filled and empty levels close together. A molecule with a small gap was tried at other total moments. Other methods began from r²SCAN+rVV10's moments, and on a slab kept an open shell's total. The lowest state is given, and that search can miss a lower one. The values in HSE06-D3(BJ), rev-vdW-DF2 and RPBE are such single points on r²SCAN+rVV10's structures, and not those methods' own minima or saddles. RPBE has no dispersion term, so can put a state that dispersion binds, as it does a large adsorbed molecule, far too high. Short launches in RPBE start each run, seed its spins, and print the charges of r²SCAN+rVV10's orbitals, which they then hold still. Their energies and forces, of which VASP can warn, aren't used. HSE06's exact exchange is on VASP's coarser grid (PRECFOCK = Fast), which by an estimate puts about 1% of such cases off by 0.02 to 0.05 eV, or over 10% of a small value.", "search": "Paths were searched with the potential PET-MAD (PET-MAD-S 1.6, learned from r²SCAN without spin), with D3(BJ) added. From 1 choice of reacting atoms it relaxed 197 poses with the bonds half made, tried to climb from 8 of them to saddles, and drove the bonds from 42 other starts, and found 6 paths, repeats included. 4 of the lowest paths were then tried in DFT. The record gives one that runs downhill from the gas if there is one, and otherwise the lowest, preferring those without side reactions. Each saddle has a negative curvature in DFT, and was followed down on both sides. A lower path, or another reaction altogether, may exist. Any barrier between the gas and the path's start wasn't searched for in DFT. Beside those counts, a second search from 22 new starts, with another learned potential, offered DFT two further paths. The path that is given came from it. The lowest product was also sought by a second search, from new starts. Adsorbed forms were then sought again, by 114 relaxations on PET-MAD, this time also keeping those in which a proton passes to a base. Some began on the nearby NH₂ groups, which was only tried for hydrogen halides. DFT relaxed 3 of the new forms.", "zero_point_terms": "They are harmonic, from the vibrations of 11 atoms at and around the reacting bonds, with all the others held. DFT's are from central differences of 0.03 Å, which soften the turning of an X–H, so that a free H₂'s or HF's reads up to about 200i cm⁻¹. "}, "known_errors": ["Where 17 saddles from the same search were set against experiments, mostly for small molecules on silicon and metals, r²SCAN+rVV10's energy from the gas was off by 0.38 eV on average (70% of their mean size), and too low in 16. Against seven measured activation energies of eliminations from silanes, halodisilanes and germanes in the gas, r²SCAN+rVV10 with zero-point terms was off by 0.18 eV on average (8%), and missed our mark on the changes between like reactions (0.28 eV off, or about 100% of their mean size). On those molecules ωB97M-V (7%) and CCSD(T) (5%) met our marks. The highest step of one atom's removal didn't predict the measured activation energies of eight whole etches of Si and SiO₂, and missed our mark. Three of those, all by halogens or their atoms, had a stage for which no path to a stable product was found, and the other five were off by 0.8 eV on average (about 80%). These checks, and any counts of repeated searches, are from calculations in our DFT code, another code. The quickest 26 of 28 steps that were searched afresh in both codes had the same sort of outcome, though in one a search found only a part of the path. Their r²SCAN+rVV10 barriers and other energies differed by a mean 0.018 eV (under 2%), and by at most 0.05 eV but for two reaction energies (0.13 and 0.28 eV), whose searches probably found different products. The other 2 weren't compared.", "In a random 44 steps with a whole barrier, a harder search from another seed moved that by a mean 0.04 eV (3%), and lowered no highest saddle by over 0.05 eV, but in two it found only a barrier 0.3 or 0.5 eV (5 or 48%) higher. Of eight with a partial or stray path, it lowered one by 1.05 eV (75% of those barriers' mean). Of 11 with no barrier, it gave a saddle in one. ", "Energies are electronic ones, extrapolated to no smearing, with no zero-point, thermal or entropy terms and no spin–orbit coupling. They hold for this slab and coverage, and the slab's size wasn't varied for this case.", "A lower adsorbed form may still lie nearby. "], "doubts": ["This is one patch of 1.2 nm² of one glass, whose sites differ from each other and from other patches'. Its top has tetrahedra that share an edge, which may be unusually reactive.", "Some of these results are doubtful; see the notes after them."], "reacting_bonds": {"mechanism_searched": "The reacting Si atom gains F, and its N gains H. The learned potential found no product in which those two stay apart, so they may keep a dative bond (···).", "site_and_mechanism": "directly", "bonds_to_form": ["Si62–F106", "N68–H107"], "bonds_to_break": ["F106–H107"], "bonds_free_to_break_or_stay": ["Si62–N68"]}, "outcome": "One saddle was found on the path.", "values": [{"quantity": "barrier"}, {"quantity": "saddle's energy from the gas"}, {"quantity": "reverse barrier, with further reactions"}, {"quantity": "adsorption energy", "definition": "The energy of the adsorbed complex less that of the reactants apart. It's negative where the gas binds, before it reacts. Only places near the reacting sites were searched.", "eV": {"r²SCAN+rVV10": -0.95, "HSE06-D3(BJ)": -0.9, "rev-vdW-DF2": -0.9, "RPBE": -0.57}, "agreement": "The slab's 3 methods with dispersion agree on the sign, and span 0.05 eV, or 5% of r²SCAN+rVV10's value. RPBE, without dispersion, has the same sign as r²SCAN+rVV10.", "zero_point_term_to_add_eV": {"r²SCAN+rVV10": 0.06}}, {"quantity": "reaction energy, with further reactions"}], "states": {"about": "All of these are r²SCAN+rVV10's, unless a key names another method. An atom's number is its place in the cell, and a bonded neighbour is any atom within about 1.3 times the sum of the covalent radii, which at a saddle can be a mere contact. Energies count from the surface before the step, with any arriving gas far away. An imaginary wavenumber is from DFT's curvature along a direction that the optimiser's model gave, so its size is roughly a lower limit. Stiff vibrations are the harmonic ones above 1300 cm⁻¹, of the atoms around the reacting bonds alone. A slab's gap and edges are those of the whole thin slab at its k-points, surface states and underside included, so they aren't the material's own. Where a molecule has no bound empty level, its LUMO is a state of its box. The dipole is the whole cell's, and is positive where its positive end is on top. Bader's charges are from VASP's smooth valence density, in basins that critic2 found, and in tests lay up to 0.23 e from those of our DFT code (about 6% of Si's, and 10% of H's). ", "in_order": [{"state": "the surface before the step", "is": "a minimum", "lengths_Å": {"Si62–N68": 1.71}, "stiff_vibrations_per_cm": [1531, 3521, 3556, 3645], "bonded_neighbours_Å": {"Si62": "N68 1.71, N94 1.71, N56 1.81, N48 1.85", "N68": "H87 1.01, Si62 1.71, Si46 1.72"}, "bader_charges_e": {"Si62": 3.07, "N68": -1.97}, "gap_eV": {"r²SCAN+rVV10": 3.74, "HSE06-D3(BJ)": 4.34}, "band_edges_from_the_vacuum_eV": {"r²SCAN+rVV10": {"highest_filled": -4.52, "lowest_empty": -0.78}, "HSE06-D3(BJ)": {"highest_filled": -5.17, "lowest_empty": -0.83}}, "dipole_e_Å": 0.48, "angles_deg": {"Si62–N68–Si46": 114}}, {"state": "the arriving gas", "is": "a molecule of HF", "lengths_Å": {"F106–H107": 0.92}, "stiff_vibrations_per_cm": [4055], "bonded_neighbours_Å": {"F106": "H107 0.92", "H107": "F106 0.92"}, "bader_charges_e": {"F106": -0.77, "H107": 0.77}, "homo_lumo_gap_eV": {"r²SCAN+rVV10": 9.72, "HSE06-D3(BJ)": 10.73}}, {"state": "the adsorbed complex", "is": "a minimum off the path, the lowest that was found with the gas whole, which may lie at another site", "energy_eV": -0.95, "lengths_Å": {"F106–H107": 1.02, "H107–N72": 1.52, "H107–Si59": 2.6}, "stiff_vibrations_per_cm": [1532, 2290, 3483, 3542, 3617], "bonded_neighbours_Å": {"Si59": "N55 1.69, N49 1.70, N50 1.72, N72 1.79", "N72": "H90 1.02, Si69 1.78, Si59 1.79", "F106": "H107 1.02", "H107": "F106 1.02"}, "bader_charges_e": {"Si59": 3.09, "N72": -1.92, "F106": -0.82, "H107": 0.71, "sum over the atoms from the gas": -0.12}, "gap_eV": {"r²SCAN+rVV10": 3.87, "HSE06-D3(BJ)": 4.56}, "dipole_e_Å": 0.24}, {"state": "the path's start", "is": "a minimum", "energy_eV": -0.68, "lengths_Å": {"Si62–F106": 3.64, "N68–H107": 1.59, "F106–H107": 0.99, "Si62–N68": 1.74}}, {"state": "the saddle", "is": "a saddle", "lengths_Å": {"Si62–F106": 2.28, "N68–H107": 1.03, "F106–H107": 1.75, "Si62–N68": 1.82}, "angles_deg": {"H107–F106–Si62": 68, "N68–Si62–F106": 68, "F106–H107–N68": 110, "Si62–N68–H107": 104}, "imaginary_wavenumber_per_cm": 240, "stiff_vibrations_per_cm": [1545, 1588, 3252, 3282, 3430, 3520], "bonded_neighbours_Å": {"Si62": "N94 1.74, N68 1.82, N56 1.82, N48 1.91, F106 2.28", "N68": "H107 1.03, H87 1.03, Si46 1.78, Si62 1.82", "F106": "Si62 2.28", "H107": "N68 1.03"}, "bader_charges_e": {"Si62": 3.03, "N68": -1.8, "F106": -0.84, "H107": 0.54, "sum over the atoms from the gas": -0.3}, "gap_eV": {"r²SCAN+rVV10": 4.06, "HSE06-D3(BJ)": 4.84}, "dipole_e_Å": 0.05}, {"state": "the path's end", "is": "a minimum", "energy_eV": -2.89, "lengths_Å": {"Si62–F106": 1.61, "N68–H107": 1.02, "F106–H107": 3.02, "Si62–N68": 1.74}, "stiff_vibrations_per_cm": [1566, 3274, 3446, 3510, 3611], "bonded_neighbours_Å": {"Si62": "F106 1.61, N94 1.70, N56 1.71, N68 1.74", "N68": "H107 1.02, Si62 1.74, Si46 1.75", "F106": "Si62 1.61", "H107": "N68 1.02"}, "bader_charges_e": {"Si62": 3.15, "N68": -1.96, "F106": -0.86, "H107": 0.43, "sum over the atoms from the gas": -0.43}, "gap_eV": {"r²SCAN+rVV10": 4.02, "HSE06-D3(BJ)": 4.67}, "dipole_e_Å": 0.31, "other_bonds_since_the_reactants": "Si46–N48 and N55–H87 formed, and Si46–N55, N48–Si62 and N68–H87 parted"}]}, "structures": {"about": "Positions in Å of the reacting groups and the atoms that hold them, with the vacuum along +z. The minima and saddles are r²SCAN+rVV10's. The slab is periodic in its plane, so two bonded atoms may be printed a cell apart.", "the path's start": "Si46 7.82 -0.51 11.49; N48 7.79 2.44 11.46; N56 4.73 1.27 12.24; Si62 6.43 1.80 12.52; N68 7.31 0.36 12.93; H87 6.78 -0.33 13.46; N94 6.21 2.92 13.79; F106 8.69 0.55 15.08; H107 8.29 0.47 14.18", "the saddle": "Si46 7.83 -0.55 11.42; N48 7.80 2.44 11.52; N56 4.73 1.31 12.32; Si62 6.41 1.91 12.71; N68 7.18 0.27 12.86; H87 6.45 -0.39 13.15; N94 6.15 3.40 13.58; F106 7.02 1.44 14.85; H107 7.77 0.35 13.70", "the path's end": "Si46 7.72 0.43 11.25; N48 8.12 2.15 11.18; N56 4.56 1.11 12.35; Si62 5.83 1.08 13.50; N68 7.26 0.28 12.94; H87 7.99 -1.52 13.31; N94 6.15 2.58 14.24; F106 5.28 0.21 14.74; H107 8.04 0.49 13.55"}, "notes_on_the_results": {"doubts": ["By the path's end, Si46–N55, N48–Si62 and N68–H87 parted too. The equation doesn't show that, and the energies include it.", "Another proposed path, which might be lower, came to nothing in DFT. It reacted in another way first."]}, "run_times": ["search for the lowest product with the learned potential PET-MAD and D3(BJ), 2 runs (107 atoms): 417 to 739 s each on 16 vCPUs (AMD EPYC).", "search for the step's paths with the learned potential PET-MAD and D3(BJ) (107 atoms): 7,578 s on 16 vCPUs (AMD EPYC).", "starts for a second search with the learned potential PET-MAD and D3(BJ) (107 atoms): 340 s on 8 vCPUs (AMD EPYC).", "searches for saddles and their ends with a learned potential, and not DFT (107 atoms): 102 s on one shared H100.", "single points on a second search's paths with the learned potential PET-MAD and D3(BJ) (107 atoms): 160 s on 4 vCPUs (Intel Xeon).", "r²SCAN+rVV10 relaxation in VASP, with the learned potential PET-MAD choosing the steps, 11 runs (105 to 107 atoms): 168 to 439 s each on 32 vCPUs (AMD EPYC, Intel Xeon).", "r²SCAN+rVV10 single point in VASP, after a rough start in RPBE, 14 runs (105 to 107 atoms): 172 to 259 s each on 32 vCPUs (AMD EPYC).", "r²SCAN+rVV10 relaxation of a molecule in VASP, with the learned potential PET-MAD choosing the steps (2 atoms): 112 s on 8 vCPUs (AMD EPYC).", "r²SCAN+rVV10 single point of a molecule in VASP, after a rough start in RPBE (2 atoms): 94 s on 8 vCPUs (AMD EPYC).", "r²SCAN+rVV10 search for saddles and their ends in VASP, with the learned potential PET-MAD choosing the steps (107 atoms): 13,475 s on 32 vCPUs (AMD EPYC).", "first guesses at the step's saddles with the learned potential PET-MAD and D3(BJ) (107 atoms): 411 s on 16 vCPUs (AMD EPYC).", "relaxations with a learned potential, and not DFT (107 atoms): 63 s on one shared H100.", "rev-vdW-DF2 single point of a molecule in VASP, after a rough start in RPBE (2 atoms): 34 s on 8 vCPUs (AMD EPYC).", "RPBE single point of a molecule in VASP, after a rough start in RPBE (2 atoms): 20 s on 8 vCPUs (AMD EPYC).", "HSE06-D3(BJ) single point of a molecule in VASP, after a rough start in RPBE (2 atoms): 30 s on 8 vCPUs (AMD EPYC).", "rev-vdW-DF2 single point in VASP, after a rough start in RPBE, 4 runs (105 to 107 atoms): 89 to 176 s each on 16 vCPUs (AMD EPYC, Intel Xeon).", "RPBE single point in VASP, after a rough start in RPBE, 4 runs (105 to 107 atoms): 104 to 123 s each on 16 vCPUs (AMD EPYC, Intel Xeon).", "HSE06-D3(BJ) single point in VASP, after a rough start in RPBE, 4 runs (105 to 107 atoms): 155 to 254 s each on 32 vCPUs (AMD EPYC, Intel Xeon).", "r²SCAN+rVV10 force constants by finite differences in VASP, 4 runs (105 to 107 atoms): 2,832 to 3,731 s each on 32 vCPUs (AMD EPYC, Intel Xeon).", "r²SCAN+rVV10 force constants by finite differences in VASP (2 atoms): 263 s on 8 vCPUs (AMD EPYC).", "search for adsorbed complexes with the learned potential PET-MAD and D3(BJ) (107 atoms): 759 s on 16 vCPUs (AMD EPYC)."]}